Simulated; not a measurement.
{"material": "amorphous Dy₀.₇Ga₀.₃O₁.₅ on GaN", "family": "amorphous insulators on GaN and silicon carbide", "design": {"channel": "GaN", "host": "Dy", "guest": "Ga", "share": 0.3, "nitrogen": 0}, "what": "one cell of amorphous Dy₀.₇Ga₀.₃O₁.₅", "formula": "Dy28Ga12O60", "method": "Quenched from the melt with the learned potential PET-MAD, which also gave the vibrations, and relaxed with its cell in r²SCAN (our DFT code). The gap with vibrations is from one snapshot, so its difference from the gap at rest is noisy. A gap is at Γ. It passes over one filled level for every 20 anions, and up to as many empty ones that are spread over fewer than ten atoms. The optical permittivity is from r²SCAN in VASP.", "check_against_measurements": {"summary": "Barriers for holes were compared with 18 photoemission values from three groups, mostly of simple oxides on GaN. A change of insulator within one group's values was 0.63 eV off, against 1.03 eV for predicting no change, but among the metal oxides alone it was hardly better than predicting no change. Barriers for electrons failed the same check (1.6 eV off, no better than no change), and oxynitrides, the interface's own dipole and the other properties are unchecked.", "properties": {"barrier for holes": {"bar": "missed, with an error in a change of 0.63 eV, where 0.5 was allowed and predicting no change gives 1.03", "least_change_taken_as_resolved": "0.65 eV"}}, "failed": {"barrier for electrons": "an error in a change of 1.63 eV, against a bar of 0.50 and 1.60 for predicting no change"}}, "caveats": ["The learned potential treated Dy as Y. DFT has Dy with its 4f shell in the core, so the edges leave out any 4f levels.", "The hybrid's gaps of these glasses can miss those of real films by about 2 eV either way. Silica's is 9.9 eV against a measured 8.9 (Afanas'ev and Stesmans, 2000), and MgO's barriers on GaN are 2.3 eV for holes and 0.1 for electrons, against a measured 1.2 and 2.8 (Supardan and colleagues, 2019)."], "caution": "Some of these results are doubtful; see the notes after them.", "quench_ps": 13.8, "partly_crystallised": false, "density_g_cm3": 7.482, "optical_permittivity_zz": 3.686, "gap_ev": {"r2scan": 3.605, "hse06": 4.655, "dielectric_dependent_pbe0": 5.59, "dielectric_dependent_pbe0_with_vibrations": 5.441}, "cations": {"Dy": {"anions_around": 6.643, "median_bond_angstrom": 2.305}, "Ga": {"anions_around": 4.083, "median_bond_angstrom": 1.858}}, "largest_force_left_ev_angstrom": 0.016, "structure_from_learned_potential": {"lattice_angstrom": [[11.273, 0.0, 0.0], [0.0, 11.273, 0.0], [0.0, 0.0, 11.273]], "sites_fractional": [["O", 0.5553, 0.4041, 0.7277], ["Dy", 0.1667, 0.2257, 0.195], ["Dy", 0.5251, 0.1108, 0.5102], ["Dy", 0.8767, 0.3947, 0.2865], ["O", 0.1892, 0.5873, 0.1011], ["O", 0.8417, 0.9279, 0.6937], ["O", 0.1238, 0.6263, 0.5948], ["Dy", 0.8184, 0.703, 0.2508], ["Dy", 0.2644, 0.6871, 0.7279], ["Ga", 0.0153, 0.5934, 0.7112], ["O", 0.8874, 0.7272, 0.4518], ["O", 0.0768, 0.0985, 0.6325], ["Dy", 0.4853, 0.2129, 0.8228], ["Dy", 0.3591, 0.4316, 0.1068], ["O", 0.0088, 0.1025, 0.1607], ["O", 0.5706, 0.9244, 0.5097], ["O", 0.5917, 0.0363, 0.1984], ["O", 0.7317, 0.5144, 0.3278], ["Dy", 0.4812, 0.7615, 0.4216], ["O", 0.7088, 0.4039, 0.5428], ["Dy", 0.3059, 0.7492, 0.147], ["Dy", 0.7677, 0.0879, 0.25], ["O", 0.0209, 0.3628, 0.1626], ["O", 0.7053, 0.5738, 0.865], ["O", 0.2379, 0.4206, 0.2849], ["Ga", 0.7802, 0.2597, 0.5089], ["O", 0.424, 0.2903, 0.5063], ["Ga", 0.9897, 0.214, 0.7133], ["O", 0.331, 0.2768, 0.7212], ["Dy", 0.7511, 0.0745, 0.8151], ["O", 0.8304, 0.2231, 0.6632], ["O", 0.6587, 0.2107, 0.4066], ["Dy", 0.5626, 0.3948, 0.3761], ["O", 0.346, 0.5118, 0.7462], ["O", 0.3286, 0.0497, 0.5282], ["O", 0.4566, 0.3763, 0.9507], ["O", 0.664, 0.4756, 0.0822], ["Dy", 0.9114, 0.2251, 0.0225], ["O", 0.4741, 0.5706, 0.2814], ["O", 0.394, 0.8622, 0.2882], ["O", 0.3815, 0.9763, 0.7845], ["Ga", 0.4435, 0.0435, 0.1224], ["Dy", 0.0022, 0.075, 0.4554], ["O", 0.8719, 0.3933, 0.924], ["Ga", 0.4243, 0.4114, 0.6313], ["O", 0.3778, 0.7995, 0.5922], ["Dy", 0.2321, 0.223, 0.5609], ["O", 0.4441, 0.8904, 0.0487], ["O", 0.4915, 0.3304, 0.2102], ["Dy", 0.7486, 0.3958, 0.7542], ["O", 0.9156, 0.2626, 0.4194], ["O", 0.4297, 0.5221, 0.4997], ["Ga", 0.5728, 0.5968, 0.1486], ["O", 0.6632, 0.7278, 0.1324], ["O", 0.8963, 0.6275, 0.067], ["O", 0.6728, 0.7317, 0.6374], ["O", 0.0943, 0.333, 0.6945], ["O", 0.1374, 0.8572, 0.1873], ["O", 0.2193, 0.3205, 0.0255], ["Dy", 0.0805, 0.7159, 0.4306], ["O", 0.7837, 0.2674, 0.1715], ["O", 0.4908, 0.1318, 0.9948], ["O", 0.5861, 0.0893, 0.6931], ["O", 0.1205, 0.561, 0.8358], ["O", 0.8485, 0.8958, 0.1918], ["Dy", 0.2476, 0.974, 0.3359], ["Dy", 0.7846, 0.7386, 0.7908], ["Dy", 0.2144, 0.3888, 0.8399], ["Ga", 0.3754, 0.8603, 0.9041], ["O", 0.2565, 0.6731, 0.3478], ["Dy", 0.6119, 0.2756, 0.0656], ["Ga", 0.3286, 0.5328, 0.3693], ["O", 0.2433, 0.7734, 0.9394], ["Dy", 0.0171, 0.9381, 0.7828], ["O", 0.669, 0.7381, 0.3884], ["Dy", 0.5426, 0.8756, 0.7025], ["O", 0.4508, 0.7378, 0.8169], ["O", 0.6768, 0.2501, 0.8722], ["Dy", 0.507, 0.5493, 0.8686], ["Ga", 0.1046, 0.501, 0.2061], ["O", 0.3068, 0.0909, 0.1899], ["Dy", 0.6638, 0.9062, 0.0585], ["O", 0.0962, 0.9093, 0.4356], ["O", 0.4387, 0.6085, 0.0497], ["O", 0.9945, 0.5704, 0.3038], ["O", 0.7719, 0.0758, 0.0212], ["O", 0.1618, 0.162, 0.3836], ["O", 0.9761, 0.7361, 0.7967], ["Ga", 0.2958, 0.938, 0.641], ["O", 0.9999, 0.8899, 0.9729], ["O", 0.8219, 0.0285, 0.4238], ["O", 0.8647, 0.5513, 0.675], ["Dy", 0.0635, 0.6974, 0.9765], ["Dy", 0.753, 0.5938, 0.5129], ["Dy", 0.7632, 0.8721, 0.5089], ["O", 0.67, 0.888, 0.8634], ["Ga", 0.0018, 0.9379, 0.1282], ["O", 0.1705, 0.8643, 0.7023], ["O", 0.9529, 0.1302, 0.8493], ["Ga", 0.7981, 0.5201, 0.9958]]}, "structure_after_r2scan": {"lattice_angstrom": [[11.184, -0.031, -0.154], [-0.031, 11.074, -0.272], [-0.154, -0.272, 11.381]], "sites_fractional": [["O", 0.5957, 0.4806, 0.6845], ["Dy", 0.1714, 0.2332, 0.2077], ["Dy", 0.5237, 0.1025, 0.5202], ["Dy", 0.8884, 0.4062, 0.3127], ["O", 0.1915, 0.5935, 0.1012], ["O", 0.8532, 0.9319, 0.7045], ["O", 0.1255, 0.5901, 0.5982], ["Dy", 0.8242, 0.7105, 0.2635], ["Dy", 0.2482, 0.6781, 0.7344], ["Ga", 0.0272, 0.5293, 0.707], ["O", 0.8884, 0.7262, 0.4674], ["O", 0.0676, 0.1022, 0.6301], ["Dy", 0.453, 0.1803, 0.811], ["Dy", 0.3651, 0.4332, 0.1001], ["O", 0.0139, 0.1089, 0.1614], ["O", 0.565, 0.9149, 0.5155], ["O", 0.5964, 0.0447, 0.194], ["O", 0.7422, 0.5338, 0.3009], ["Dy", 0.4745, 0.7617, 0.4178], ["O", 0.7619, 0.4009, 0.4799], ["Dy", 0.3091, 0.7589, 0.1322], ["Dy", 0.7666, 0.1066, 0.2672], ["O", 0.0165, 0.3674, 0.1714], ["O", 0.7127, 0.5889, 0.8764], ["O", 0.2417, 0.4228, 0.2739], ["Ga", 0.7847, 0.2361, 0.5002], ["O", 0.4279, 0.263, 0.6052], ["Ga", 0.9849, 0.2174, 0.7171], ["O", 0.262, 0.2084, 0.7676], ["Dy", 0.7502, 0.0796, 0.8157], ["O", 0.8242, 0.23, 0.6622], ["O", 0.6378, 0.2098, 0.4109], ["Dy", 0.5994, 0.3927, 0.3258], ["O", 0.3489, 0.5004, 0.725], ["O", 0.3257, 0.0398, 0.5258], ["O", 0.4222, 0.3813, 0.9191], ["O", 0.6391, 0.4816, 0.0671], ["Dy", 0.9233, 0.2333, 0.0343], ["O", 0.4735, 0.569, 0.2666], ["O", 0.3925, 0.8618, 0.2846], ["O", 0.3741, 0.9713, 0.7806], ["Ga", 0.4465, 0.0578, 0.1217], ["Dy", 0.0022, 0.0661, 0.4531], ["O", 0.8442, 0.3872, 0.9451], ["Ga", 0.4535, 0.4287, 0.619], ["O", 0.3821, 0.7822, 0.5953], ["Dy", 0.2312, 0.2172, 0.5821], ["O", 0.4449, 0.8955, 0.0477], ["O", 0.4924, 0.3156, 0.182], ["Dy", 0.7529, 0.4013, 0.7643], ["O", 0.911, 0.2325, 0.3936], ["O", 0.4546, 0.4682, 0.4631], ["Ga", 0.5685, 0.6147, 0.1434], ["O", 0.6694, 0.7392, 0.1367], ["O", 0.9014, 0.6319, 0.0795], ["O", 0.6858, 0.7385, 0.647], ["O", 0.0702, 0.3563, 0.6987], ["O", 0.1385, 0.8614, 0.1651], ["O", 0.2118, 0.3203, 0.0371], ["Dy", 0.0877, 0.7114, 0.4581], ["O", 0.7656, 0.2897, 0.1961], ["O", 0.4907, 0.1276, 0.9868], ["O", 0.5842, 0.0674, 0.6989], ["O", 0.1257, 0.5526, 0.8446], ["O", 0.8458, 0.918, 0.2003], ["Dy", 0.2439, 0.9753, 0.3283], ["Dy", 0.8056, 0.7436, 0.7979], ["Dy", 0.2257, 0.377, 0.8563], ["Ga", 0.3755, 0.8646, 0.9027], ["O", 0.2711, 0.6718, 0.3791], ["Dy", 0.6261, 0.2709, 0.0417], ["Ga", 0.3391, 0.5269, 0.363], ["O", 0.233, 0.789, 0.9273], ["Dy", 0.0301, 0.9363, 0.7863], ["O", 0.6678, 0.7356, 0.3974], ["Dy", 0.5444, 0.8629, 0.7067], ["O", 0.4453, 0.7338, 0.8203], ["O", 0.6429, 0.2615, 0.8454], ["Dy", 0.5109, 0.5538, 0.8647], ["Ga", 0.1053, 0.5097, 0.2016], ["O", 0.3098, 0.0954, 0.1938], ["Dy", 0.6722, 0.9156, 0.0598], ["O", 0.0891, 0.9014, 0.4099], ["O", 0.434, 0.6193, 0.0414], ["O", 0.0087, 0.5821, 0.3125], ["O", 0.7643, 0.1095, 0.0173], ["O", 0.1635, 0.1629, 0.3937], ["O", 0.998, 0.7379, 0.796], ["Ga", 0.2965, 0.9231, 0.6307], ["O", 0.971, 0.8913, 0.9713], ["O", 0.8021, 0.047, 0.4552], ["O", 0.8662, 0.5468, 0.6837], ["Dy", 0.0609, 0.7019, 0.9777], ["Dy", 0.7477, 0.5933, 0.5205], ["Dy", 0.7619, 0.8735, 0.5224], ["O", 0.677, 0.8933, 0.8674], ["Ga", 0.9963, 0.9435, 0.1262], ["O", 0.158, 0.8502, 0.6615], ["O", 0.9557, 0.1434, 0.8543], ["Ga", 0.7878, 0.5314, 0.0117]]}, "notes_on_the_results": {"known_limit": "Against 12 measured cases on GaN and SiC, ten of this method's conduction edges were within about 0.8 eV, as often high as low. MgO's was about 3 eV too low, and that of an oxide of Al and Ti 1.5 eV too high. So a change in the barrier for electrons between insulators was no better than predicting none. Where our DFT code holds a lanthanide's 4f shell in the core, it uses pslibrary's PAW files with an added f projector. That projector was set by agreement with VASP, so a repeat in VASP isn't wholly independent. "}, "run_times": ["r²SCAN and HSE06 on the channel's crystal in our DFT code (4 atoms): 11 s on 16 vCPUs (Intel Xeon).", "melt, quench and vibrations of the glass with PET-MAD, 6 runs (100 atoms): 1,215 to 1,821 s each on 4 vCPUs (AMD EPYC, Intel Xeon).", "r²SCAN relaxation of the glass in our DFT code, 6 runs (100 atoms): 254 to 564 s each on 16 vCPUs (AMD EPYC, Intel Xeon).", "levels of the glass in our DFT code, once with HSE06 and twice with dielectric-dependent PBE0, 6 runs (100 atoms): 234 to 419 s each on 16 vCPUs (AMD EPYC).", "melt and quench of the insulator on the channel with PET-MAD, 10 runs (287 atoms): 783 to 1,581 s each on 16 vCPUs (AMD EPYC, Intel Xeon).", "r²SCAN relaxation of the stack in our DFT code, 10 runs (377 atoms): 575 to 820 s each on 16 vCPUs (AMD EPYC, Intel Xeon)."]}